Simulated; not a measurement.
{"property": "core-level binding energies and their shifts (XPS)", "surface": "bare Mo(110)", "species": "aniline (aniline), adsorbed whole. 5 of its C are each bonded to 1 Mo of the surface; its N is bonded to 1 Mo of the surface; 1 of its C is bonded to 2 Mo of the surface.", "structure_from": "r²SCAN+rVV10 in our DFT code relaxed it, after a search with a learned potential. It's the lowest structure found in which the adsorbate stays whole, and its reactions, which may lead lower, weren't searched for. In that functional it lies at -3.47 eV from the clean slab and the free adsorbate.", "series": ["Core levels after adsorption of ammonia and the primary amines, RNH2, on bare Mo(110), changing the group R", "Core levels after adsorption of substituted benzenes on bare Mo(110), changing the substituent", "Core levels after adsorption of aniline on the close-packed faces of bare metals, changing the metal", "Core levels after adsorption of aniline on the metals, nitrides and oxides that meet in selective deposition, changing the surface"], "slab": "The slab was cut from the bulk crystal, with 4 atomic layers. The lowest 2 are held at the bulk's places. Here its cell has 64 Mo, N, 6 C and 7 H in all, on 1.12 nm², which makes 0.89 of the added species per nm².", "definition": "A binding energy is the energy that takes one electron out of that atom's core shell, with the other electrons relaxed and the nuclei held, as in the main line of an X-ray photoelectron spectrum (XPS). It counts from the Fermi level. For a shift from a gas, the clean face's work function is added. A shift is this line less the other, so that a positive one is a higher binding energy. Its initial-state part is the change in the depth of the shell's Kohn–Sham level without a hole, and its final-state part is the rest, which is negative where the hole is better screened. Satellites, multiplets and vibrations are left out.", "method": "Plane-wave PAW DFT in VASP 6.6.1, in r²SCAN, RPBE and PBEsol, all on that one structure, with a cutoff of 450 eV, real-space projectors, Gaussian smearing of 0.15 eV, a Γ-centred 3×3 mesh, and the Coulomb kernel cut off across the vacuum. The PAW files are Mo_sv, N_GW, C and H. Each energy is the difference of two self-consistent total energies, with and without the hole (ΔSCF). The hole is spherical and has no spin, and the rest of the core is frozen. The runs have no spin. The electron goes to the Fermi level. Our own classical correction, for a charge and its mirror image with the calculated dipole, takes out the repulsion of the hole's periodic images. Charges are Bader's, from critic2, and count the hole's own. They're only a rough guide to a shift, since a hole makes its atom's basin swell, and the border between two atoms of one element moves easily. So a species' gain of Bader electrons overstates what the hole draws from the slab, most of all where its atom is bonded to the surface. A bond here is a distance within about 0.4 Å of the sum of two covalent radii.", "scale": "The calculation gives only differences, so each functional is made to match one measured line of each element, which no shift depends on: N 1s at 405.52 eV in NH3 gas (as given by Jana and Herbert, 2023); C 1s at 290.84 eV in CH4 gas (as given by Wang and Chong, 2025); Mo 3d5/2 at 227.9 eV from the Fermi level in molybdenum (as given by the X-Ray Data Booklet).", "known_errors": "Our lab check was on faces of metals, clean and with atoms or small molecules. r²SCAN missed 19 measured shifts of the substrate's own top atoms by 0.07 eV on average, or 20% of their mean size (RPBE by 0.06 eV and PBEsol by 0.06 eV), and by 0.1 at most, and had the right sign in 15 of the 15 of 0.2 eV or more. It missed 34 binding energies by 0.20 eV on average, or 0.05% (RPBE by 0.26 eV and PBEsol by 0.27 eV), and by 0.7 at most. In a change of those from one species or surface to another it missed by 0.29 eV, or 23% of the changes' mean size. That met our own marks. It had no case like this one, with such a species on this sort of substrate, so these values' errors may be larger. On the molecules by which we chose the PAW files, r²SCAN's shifts differed on average from those of all-electron PySCF, whose whole core relaxes, by 0.04 eV for N (1%; 8 molecules; 0.02 eV in the final-state part alone), 0.05 eV for C (1%; 10 molecules; 0.03 eV in the final-state part alone) and 0.17 eV for Mo (3%; 4 molecules; 0.04 eV in the final-state part alone). In tests on Al, Cu or Ru, a line moved by 0.02 eV on average and 0.07 at most with the holes twice as far apart, at the same coverage (6 holes, in PBEsol); by 0.01 eV on average and 0.02 at most with a finer k-mesh (6 holes, in PBEsol); by 0.04 eV on average and 0.14 at most with a cutoff of 600 eV and exact projectors (6 holes, in r²SCAN). At the top of a tall species the holes' distance moved one by 0.11 eV. No thicker slab of a metal was tested. No shift of a surface species from a free molecule was checked against measurements, and such a one also has the error of the face's vacuum level. The lines are for this coverage, and include the field of the species in the other cells. In three PBEsol tests outside metals, a quarter of the coverage moved a line by 0.14 to 0.37 eV, or 14 to 27% of the species' change to the vacuum level. A line also depends on its structure: bonds 0.02 Å shorter moved one molecule's Hf 4f by 0.22 eV.", "substrate": {"about": "Its own lines are of a hole in a supercell of 64 atoms of the bulk crystal, at the slab's calculated lattice. The scales' crystals have lattices of their own, so even a pure metal's line can differ a little from the one that sets its scale.", "binding_energy_eV": {"Mo 3d5/2": {"r²SCAN": 227.9, "RPBE": 227.9, "PBEsol": 227.9}}, "clean_face's_work_function_eV": {"r²SCAN": 4.63, "RPBE": 4.45, "PBEsol": 4.74}, "work_function_with_the_species_in_r²SCAN_eV": 3.48}, "lines": [{"line": "N 1s", "atom": "N1", "which_is": "N in aniline, bonded to 2 H and C, and to Mo of the surface", "atoms_like_it_with_itself": 1, "bond_lengths_ang": {"H": [1.01, 1.01], "C": [1.44], "surface Mo": [2.3]}, "height_over_the_clean_face's_outermost_heavy_atom_ang": 2.3, "binding_energy_eV": {"r²SCAN": 400.53, "RPBE": 400.48, "PBEsol": 400.52}, "shifts": [{"from": "free aniline's N bonded to 2 H and C", "eV": {"r²SCAN": -0.12, "RPBE": -0.27, "PBEsol": -0.05}, "initial-state_part_in_r²SCAN_eV": 2.58, "final-state_part_in_r²SCAN_eV": -2.7}], "in_r²SCAN": {"bader_charge_without_and_with_the_hole_e": [-1.26, -1.29], "species'_gain_of_bader_electrons_with_the_hole": 0.66, "correction_for_the_hole's_images_already_included_eV": 0.0}}, {"line": "C 1s", "atom": "C2", "which_is": "C in aniline, bonded to H and 2 C, and to 2 Mo of the surface", "atoms_like_it_with_itself": 1, "bond_lengths_ang": {"H": [1.1], "C": [1.46, 1.46], "surface Mo": [2.48, 2.54]}, "height_over_the_clean_face's_outermost_heavy_atom_ang": 2.0, "binding_energy_eV": {"r²SCAN": 284.6, "RPBE": 284.62, "PBEsol": 284.73}, "shifts": [{"from": "free aniline's C bonded to H and 2 C (the one at 290.07 eV in r²SCAN, 1.39 and 1.39 Å from its heavy neighbours)", "eV": {"r²SCAN": -0.84, "RPBE": -0.9, "PBEsol": -0.67}, "initial-state_part_in_r²SCAN_eV": 2.16, "final-state_part_in_r²SCAN_eV": -3.0}], "in_r²SCAN": {"bader_charge_without_and_with_the_hole_e": [-0.27, -1.22], "species'_gain_of_bader_electrons_with_the_hole": 0.82, "correction_for_the_hole's_images_already_included_eV": 0.0}}, {"line": "C 1s", "atom": "C3", "which_is": "C in aniline, bonded to 2 C and N, and to Mo of the surface", "atoms_like_it_with_itself": 1, "bond_lengths_ang": {"C": [1.43, 1.45], "N": [1.44], "surface Mo": [2.52]}, "height_over_the_clean_face's_outermost_heavy_atom_ang": 2.2, "binding_energy_eV": {"r²SCAN": 285.83, "RPBE": 285.79, "PBEsol": 285.93}, "shifts": [{"from": "free aniline's C bonded to N and 2 C", "eV": {"r²SCAN": -0.87, "RPBE": -0.95, "PBEsol": -0.73}, "initial-state_part_in_r²SCAN_eV": 2.23, "final-state_part_in_r²SCAN_eV": -3.1}], "in_r²SCAN": {"bader_charge_without_and_with_the_hole_e": [0.16, -0.87], "species'_gain_of_bader_electrons_with_the_hole": 0.88, "correction_for_the_hole's_images_already_included_eV": 0.0}}, {"line": "C 1s", "atom": "C4", "which_is": "C in aniline, bonded to H and 2 C, and to Mo of the surface", "atoms_like_it_with_itself": 3, "bond_lengths_ang": {"H": [1.09], "C": [1.45, 1.45], "surface Mo": [2.2]}, "height_over_the_clean_face's_outermost_heavy_atom_ang": 2.3, "binding_energy_eV": {"r²SCAN": 284.29, "RPBE": 284.29, "PBEsol": 284.39}, "shifts": [{"from": "free aniline's C bonded to H and 2 C (the one at 289.86 eV in r²SCAN, 1.39 and 1.40 Å from its heavy neighbours)", "eV": {"r²SCAN": -0.94, "RPBE": -1.04, "PBEsol": -0.83}, "initial-state_part_in_r²SCAN_eV": 1.75, "final-state_part_in_r²SCAN_eV": -2.69}], "in_r²SCAN": {"bader_charge_without_and_with_the_hole_e": [-0.12, -1.24], "species'_gain_of_bader_electrons_with_the_hole": 0.85, "range_of_the_like_atoms'_initial-state_shifts_from_this_one_eV": [-0.21, 0.04], "correction_for_the_hole's_images_already_included_eV": 0.0}}, {"line": "C 1s", "atom": "C5", "which_is": "C in aniline, bonded to H and 2 C, and to Mo of the surface", "atoms_like_it_with_itself": 1, "bond_lengths_ang": {"H": [1.09], "C": [1.43, 1.45], "surface Mo": [2.58]}, "height_over_the_clean_face's_outermost_heavy_atom_ang": 2.3, "binding_energy_eV": {"r²SCAN": 284.63, "RPBE": 284.61, "PBEsol": 284.72}, "shifts": [{"from": "free aniline's C bonded to H and 2 C (the one at 290.08 eV in r²SCAN, 1.39 and 1.39 Å from its heavy neighbours)", "eV": {"r²SCAN": -0.81, "RPBE": -0.9, "PBEsol": -0.68}, "initial-state_part_in_r²SCAN_eV": 2.1, "final-state_part_in_r²SCAN_eV": -2.91}], "in_r²SCAN": {"bader_charge_without_and_with_the_hole_e": [-0.23, -1.25], "species'_gain_of_bader_electrons_with_the_hole": 0.84, "correction_for_the_hole's_images_already_included_eV": 0.0}}, {"line": "Mo 3d5/2", "atom": "Mo6", "which_is": "surface Mo bonded to 10 Mo, and to 3 C of the species", "atoms_like_it_with_itself": 1, "bond_lengths_ang": {"Mo": "2.70 to 3.17", "species C": [2.2, 2.52, 2.54]}, "height_over_the_clean_face's_outermost_heavy_atom_ang": 0.0, "binding_energy_eV": {"r²SCAN": 227.74, "RPBE": 227.73, "PBEsol": 227.73}, "shifts": [{"from": "the substrate's own line", "eV": {"r²SCAN": -0.15, "RPBE": -0.16, "PBEsol": -0.16}, "initial-state_part_in_r²SCAN_eV": -0.07, "final-state_part_in_r²SCAN_eV": -0.08}], "in_r²SCAN": {"bader_charge_without_and_with_the_hole_e": [0.27, -0.19], "correction_for_the_hole's_images_already_included_eV": 0.0}}, {"line": "Mo 3d5/2", "atom": "Mo7", "which_is": "surface Mo bonded to 10 Mo, and to 2 C of the species", "atoms_like_it_with_itself": 1, "bond_lengths_ang": {"Mo": "2.72 to 3.16", "species C": [2.22, 2.58]}, "height_over_the_clean_face's_outermost_heavy_atom_ang": 0.1, "binding_energy_eV": {"r²SCAN": 227.81, "RPBE": 227.79, "PBEsol": 227.79}, "shifts": [{"from": "the substrate's own line", "eV": {"r²SCAN": -0.09, "RPBE": -0.11, "PBEsol": -0.1}, "initial-state_part_in_r²SCAN_eV": 0.02, "final-state_part_in_r²SCAN_eV": -0.11}], "in_r²SCAN": {"bader_charge_without_and_with_the_hole_e": [0.27, -0.18], "correction_for_the_hole's_images_already_included_eV": 0.0}}, {"line": "Mo 3d5/2", "atom": "Mo8", "which_is": "surface Mo bonded to 10 Mo, and to N of the species", "atoms_like_it_with_itself": 1, "bond_lengths_ang": {"Mo": "2.72 to 3.17", "species N": [2.3]}, "height_over_the_clean_face's_outermost_heavy_atom_ang": 0.1, "binding_energy_eV": {"r²SCAN": 227.87, "RPBE": 227.84, "PBEsol": 227.84}, "shifts": [{"from": "the substrate's own line", "eV": {"r²SCAN": -0.03, "RPBE": -0.06, "PBEsol": -0.05}, "initial-state_part_in_r²SCAN_eV": 0.11, "final-state_part_in_r²SCAN_eV": -0.14}], "in_r²SCAN": {"bader_charge_without_and_with_the_hole_e": [0.19, -0.25], "correction_for_the_hole's_images_already_included_eV": 0.0}}, {"line": "Mo 3d5/2", "atom": "Mo9", "which_is": "surface Mo bonded to 10 Mo, and to C of the species", "atoms_like_it_with_itself": 2, "bond_lengths_ang": {"Mo": "2.65 to 3.16", "species C": [2.48]}, "height_over_the_clean_face's_outermost_heavy_atom_ang": 0.0, "binding_energy_eV": {"r²SCAN": 227.7, "RPBE": 227.68, "PBEsol": 227.69}, "shifts": [{"from": "the substrate's own line", "eV": {"r²SCAN": -0.2, "RPBE": -0.21, "PBEsol": -0.21}, "initial-state_part_in_r²SCAN_eV": -0.1, "final-state_part_in_r²SCAN_eV": -0.1}], "in_r²SCAN": {"bader_charge_without_and_with_the_hole_e": [0.1, -0.35], "range_of_the_like_atoms'_initial-state_shifts_from_this_one_eV": [0.0, 0.12], "correction_for_the_hole's_images_already_included_eV": 0.0}}], "agreement_of_the_functionals": {"shifts_whose_sign_they_agree_on": 6, "shifts_whose_sign_they_disagree_on": 0, "other_shifts_within_0.1_eV_of_zero_in_one_or_more": 3, "their_mean_span": "0.13 eV, or 29% of the shifts' mean size"}, "clean_face's_top_atoms'_binding_energies_in_r²SCAN_eV": ["Mo bonded to 10 Mo, 0.0 Å deep: 227.71", "Mo bonded to 14 Mo, 2.1 Å deep: 228.03"], "structure": {"about": "In Å, with z along the outward normal. The atoms with lines are numbered, and the rest of the species and the slab's nearest atoms follow.", "cell_ang": [[10.891, 0.0, 0.0], [-3.63, 10.268, 0.0], [0.0, 0.0, 20.0]], "atoms": ["N1 0.00 0.00 0.00", "C2 -0.85 3.66 -0.34", "C3 0.15 1.42 -0.16", "C4 1.48 1.98 -0.05", "C5 1.60 3.43 -0.06", "Mo6 -1.03 2.05 -2.30", "Mo7 0.81 4.56 -2.24", "Mo8 -0.08 -0.53 -2.23", "Mo9 -1.99 4.62 -2.33", "C 0.45 4.28 -0.07", "C -1.02 2.23 -0.10", "H -0.86 -0.25 0.47", "H 0.79 -0.44 0.46", "H 2.25 1.41 0.46", "H 2.53 3.84 0.30", "H 0.50 5.25 0.41", "H -1.72 4.28 -0.06", "H -1.93 1.86 0.36", "Mo 1.76 2.01 -2.23", "Mo -4.63 4.58 -2.34", "Mo -2.82 3.31 -4.48", "Mo -1.01 5.87 -4.47", "Mo -2.83 7.15 -2.34", "Mo -0.10 3.31 -4.49", "Mo -1.92 0.72 -4.48", "Mo 0.78 0.74 -4.48", "Mo 2.65 -0.57 -2.37", "Mo 3.54 4.59 -2.35", "Mo -3.76 2.02 -2.35", "Mo -1.02 -1.84 -4.47", "Mo 1.71 5.88 -4.49", "Mo -0.11 7.17 -2.34", "Mo -2.85 -0.55 -2.37", "Mo -3.74 5.88 -4.49", "Mo 1.69 -1.82 -4.47", "Mo 2.61 3.33 -4.49", "Mo 2.60 7.16 -2.35", "Mo -1.92 -3.11 -2.33"]}, "run_times": ["the ground state of a slab in VASP, in PBEsol and then RPBE and then r²SCAN (78 atoms): 1,966 s on 16 vCPUs (AMD EPYC).", "a core hole of a slab in VASP, in PBEsol and then RPBE and then r²SCAN, 9 runs (78 atoms): 2,269 to 5,219 s each on 16 vCPUs (AMD EPYC, Intel Xeon)."]}